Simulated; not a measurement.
{"formula": "CsCrP2Se4S3", "space_group": "C2", "property": "relaxed structure and formation energy", "method": {"name": "r²SCAN+rVV10", "program": "dft"}, "notes": ["A learned potential took the relaxation's first steps, and DFT finished it. No distortion of lower symmetry was looked for, except any that an order of spins or orbitals brings, so the crystal may be unstable against one.", "The hull is built from a list of measured and predicted phases of these elements, in the same method. Most of those were relaxed by a learned potential and then loosely by DFT, which in a few left the potential's cell as it was.", "In our tests the cohesive energies of 22 transition metals missed by 0.4 eV per atom on average, and a compound carries its elements' errors in proportion.", "A label such as Se1 counts that element's sites, in the structure's order.", "The formation energy is relative to bcc Cs, antiferromagnetic bcc Cr, black P (measured enthalpies usually start from red P or else from white P, which lies higher), trigonal Se and orthorhombic S₈.", "Our list of phases has no other structure of this formula, so none was compared.", "Its gap is called direct or indirect in the zone of the magnetic cell, which is twice as large as the crystal's primitive cell and folds its bands.", "Without a U, the gap in r²SCAN+rVV10 of a compound with moments on an open d shell can be several times too narrow.", "r²SCAN+rVV10 can choose the wrong magnetic order, or give one to a crystal that really has none."], "values": {"formation_energy_eV_per_atom": -0.632, "energy_above_hull_meV_per_atom": 0, "cohesive_energy_eV_per_atom": 3.51, "band_gap_eV": 1.89, "gap_is_direct": false, "least_direct_gap_eV": 1.95, "density_g_per_cm3": 3.74, "volume_Å3_per_atom": 26.57, "magnetic_order": "antiferromagnetic", "kind_of_order_is_decided_in_this_method": true, "net_moment_μB_per_formula_unit": 0.0, "dimensions_of_bonding": 3, "is_polar": true, "nearest_neighbours_Å": {"P–S": 2.02, "P–Se": 2.18, "Cr–S": 2.43, "Cs–S": 3.55}, "neighbours": {"Cs": "4 S (2 at 3.55 and 2 at 3.57 Å) and 8 Se at 3.78 to 4.31 Å", "Cr": "2 S at 2.43 Å and 4 Se (2 at 2.54 and 2 at 2.56 Å) [CrS₂Se₄ octahedron, angles 84 to 104°]", "P": "2 S at 2.02 and 2.15 Å and 2 Se at 2.18 and 2.19 Å", "Se1": "1 P at 2.19 Å, 1 Cr at 2.54 Å (P–Se–Cr 86°) and 2 Cs at 3.78 and 4.31 Å", "Se2": "1 P at 2.18 Å, 1 Cr at 2.56 Å (P–Se–Cr 86°) and 2 Cs at 3.83 and 4.06 Å", "S1": "2 P at 2.15 Å (108° apart) and 2 Cs at 3.55 Å", "S2": "1 P at 2.02 Å, 1 Cr at 2.43 Å (P–S–Cr 115°) and 1 Cs at 3.57 Å"}, "shortest_distances_of_other_pairs_Å": {"Cs–P": 4.28}, "lowest_mixture_of_other_formulas": [{"formula": "CsCrP2Se7", "space_group": "C2", "share_of_atoms": 0.571, "formation_energy_eV_per_atom": -0.546, "structure_is_from": "OQMD"}, {"formula": "CsCrP2S7", "space_group": "C2", "share_of_atoms": 0.429, "formation_energy_eV_per_atom": -0.748, "structure_is_from": "the Materials Project"}], "energy_above_that_mixture_meV_per_atom": 0}, "structure": {"cell": {"a": 8.895, "b": 9.803, "c": 6.797, "beta": 99.5}, "sites": [["Cs", "2a", 0, 0, 0], ["Cr", "2b", 0, 0.5731, 0.5], ["P", "4c", 0.1963, 0.2328, 0.5746], ["Se", "4c", 0.1529, 0.6028, 0.2187], ["Se", "4c", 0.1859, 0.7492, 0.6819], ["S", "2b", 0, 0.1036, 0.5], ["S", "4c", 0.1431, 0.4032, 0.7144]], "relaxed_in": "r²SCAN+rVV10", "before_relaxation": {"source": "a calculated one from the Open Quantum Materials Database", "space_group": "C2", "cell": {"a": 8.971, "b": 10.001, "c": 7.142, "beta": 98.98}, "sites": [["Cs", "2a", 0, 0, 0], ["Cr", "2b", 0, 0.5763, 0.5], ["P", "4c", 0.1963, 0.2402, 0.5708], ["Se", "4c", 0.155, 0.6081, 0.2335], ["Se", "4c", 0.1792, 0.7494, 0.6739], ["S", "2b", 0, 0.1144, 0.5], ["S", "4c", 0.1458, 0.4104, 0.7008]]}}, "notes_on_the_results": {"notes": ["Through its 4 Se and 2 S, Cr shares edges with 2 P, and corners with 2 P. Through its 2 Se and 2 S, P shares an edge with 1 Cr, and corners with 1 Cr and 1 P (P–S–P 108°). That count leaves out Cs."], "on_the_method": {"known_error": "On compounds with a large volume per atom in our tests, it missed measured formation enthalpies by 0.06 eV per atom and volumes by 1.7% on average. Its competing phases and elements may have used any of our builds. Put on one zero, their energies agreed within 0.13 meV per atom in nine of ten, but about one magnetic run in fifty ended in another state."}}, "run_times": {"relaxation_and_ground_state": ["The learned potential PET-OMat, first guess at the structure, which DFT may not use (11 atoms): 20 s on 4 vCPUs (AMD EPYC).", "r²SCAN+rVV10 single point, 9 runs: from 15 s (11 atoms, 24 k-points, light settings) to 34 s (11 atoms, 32 k-points, spin-polarised) on 4 vCPUs (Intel Xeon), summing to 3.9 min.", "r²SCAN+rVV10 single point, 5 runs (spin-polarised): from 8 s (22 atoms, 12 k-points, light settings) to 51 s (22 atoms, 75 k-points) on 16 vCPUs, summing to 1.7 min.", "r²SCAN+rVV10 relaxation, 2 runs (11 atoms, spin-polarised): 9 s (36 k-points, 2 steps) and 13 s (32 k-points, 7 steps) on 16 vCPUs.", "r²SCAN+rVV10 single point with band energies, 3 runs (22 atoms, 75 k-points, spin-polarised): from 37 s (bands at 40 k-points) to 99 s (bands at 52 k-points) on 16 vCPUs, summing to 3.5 min.", "Together these used 1.8 vCPU-hours."]}}